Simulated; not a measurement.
{"reaction": "SeH(NiPr2) → SeH2 + iPrN=CMe2", "what": "β-Hydride elimination from NiPr2 in (diisopropylamido)hydridoselenium, in the gas", "ligands": {"NiPr2": "diisopropylamido"}, "about": "Each species is calculated as one uncharged molecule in vacuum, in its lowest form found, whatever its form in a real solid, liquid or vapour. Molecules are chosen to fill series, and some have never been made.", "series": ["β-Hydride elimination from NiPr2 in MH(NiPr2), in the gas", "β-Hydride elimination from X in SeHX, in the gas"], "method": {"program": "The DFT code, in Gaussian basis sets, with all electrons and scalar relativity (X2C).", "structures": "Shapes, conformers and spins were searched with the learned potential OrbMol-v2. The lowest few of each spin were then relaxed in PBE0-D3(BJ), which also gave the harmonic vibrations. That used x2c-TZVPPall on C and H, and the energies' basis on other atoms.", "energies": "Single points on those structures, each with a search for lower electronic states, in x2c-TZVPPall (quadruple zeta from K on) with added diffuse functions, and with no counterpoise correction. Open shells are unrestricted, and so is a singlet where that lowers it. Each species has the spin that is lowest in ωB97M-V, which is the main method. ωB97M(2) is a double hybrid.", "CCSD(T)": "On restricted Hartree–Fock orbitals, in x2c-TZVPPall, plus MP2's change on going to x2c-QZVPPall with added diffuse functions. Hf to Hg instead have cc-pwCVTZ-PP and cc-pwCVQZ-PP, with core potentials. The valence is correlated, with any shells just under it, and the rest is frozen. It isn't extrapolated to a complete basis.", "thermal_terms": "An ideal gas at 1 bar, of rigid rotors with PBE0-D3(BJ)'s unscaled harmonic vibrations. The entropy of modes under about 100 cm⁻¹ is damped by Grimme's formula. Only one conformer counts, so entropies and free energies of floppy molecules are rough. All the methods share these terms, and the spin–orbit shift.", "charges_and_bond_orders": "Intrinsic charges and spin populations come from the DFT code's own form of intrinsic atomic orbitals, and bond orders are Wiberg–Mayer indices in similar orbitals.", "spin_orbit_coupling": "Only degenerate radicals' first-order lowering is counted, from their PBE0 orbitals, or for a free atom from the DFT code's built-in PBE atom."}, "check_against_measurements": "This kind of step is unchecked, as the check had no such case. On 16 measured enthalpies of reductive elimination (of H2, CH4, SiH4 or a halogen, mostly from groups 13 and 14), ωB97M-V is off by a mean of 11 kJ/mol (3.7%), and passes the marks that were set beforehand.", "check_of_the_search": "Of 139 random reactions that were searched again, with 2.5 times the effort and other random starts, 0 of 263 species and 2 of 32 saddles came out over 4 kJ/mol lower. The largest fall in a barrier was 41 kJ/mol (13%). The reaction enthalpies moved by a mean of 0.1 kJ/mol (0.04%). That leaves out 1 whose repeat hadn't ended.", "products_less_reactants": {"enthalpy_at_298_K_kJ_per_mol": {"ωB97M-V": -11.5, "PBE0-D3(BJ)": -3.8, "r²SCAN-D4": -16.7, "ωB97M(2)": -9.4, "CCSD(T)": -12.9}, "agreement": "The 5 values leave its sign open, as at least one is within 4 kJ/mol of zero. They span 13 kJ/mol, or 112% of ωB97M-V's.", "its_parts_kJ_per_mol": {"ωB97M-V electronic energy": 4.8, "spin–orbit shift": 0.0, "PBE0-D3(BJ) zero-point energy": -21.4, "heating to 298 K": 5.2}, "PBE0-D3(BJ)_entropy_at_298_K_J_per_mol_K": 177, "ωB97M-V_Gibbs_energy_at_1_bar_kJ_per_mol": {"298 K": -64, "500 K": -100, "700 K": -135}, "D3(BJ)_dispersion's_part_of_PBE0's_value_kJ_per_mol": 17.7}, "barrier": {"path": "One step, in the reactant's spin, in which a hydrogen moves from the ligand's β carbon to the centre, through a four-membered ring. No other mechanism was searched, and one may be faster.", "no_result": "The learned potential OrbMol-v2 found a saddle point, but neither PBE0-D3(BJ) nor ωB97M-V gave one from it that joins these reactants and products. That doesn't show that there is none."}, "species": [{"species": "SeH(NiPr2)", "name": "(diisopropylamido)hydridoselenium", "formula": "C6H15NSe", "spin": "singlet", "starts_relaxed": {"by the learned potential": 36, "by DFT, until clearly higher": 3}, "in_PBE0-D3(BJ)": {"bonds_to_the_centre": [{"ligand": "H", "count": 1, "distances_Å": {"Se–H": 1.485}, "bond_order": 0.94, "relaxed_force_constant_N_per_m": 302, "ligand's_intrinsic_charge_e": 0.02}, {"ligand": "NiPr2", "count": 1, "distances_Å": {"Se–N": 1.828}, "bond_order": 0.97, "relaxed_force_constant_N_per_m": 302, "ligand's_intrinsic_charge_e": -0.17}], "angles_degrees": {"H–Se–N": [101]}, "centre's_charge_e": {"intrinsic": 0.15, "Bader": 0.47}, "dipole_moment_D": 1.45, "highest_filled_level_eV": -6.42, "orbital_gap_eV": 6.08, "zero_point_energy_kJ_per_mol": 531.6, "entropy_at_298_K_J_per_mol_K": 429, "strongest_harmonic_infrared_bands_[cm⁻¹,km/mol]": [[1399, 66], [2287, 59], [3051, 70], [3130, 96], [3140, 67]], "atoms_Å": "Se 0.000 0.000 0.000; H -1.137 -0.531 -0.795; C -1.128 1.214 2.809; C -1.407 -0.231 2.433; C -2.797 -0.370 1.826; N -0.312 -0.776 1.625; C -0.021 -2.208 1.749; C -0.782 -3.118 0.793; C 1.474 -2.454 1.643; H -1.885 1.576 3.507; H -0.147 1.306 3.276; H -1.149 1.856 1.926; H -1.379 -0.822 3.355; H -2.863 0.188 0.889; H -3.548 0.038 2.506; H -3.057 -1.409 1.627; H -0.329 -2.458 2.770; H -1.861 -2.986 0.868; H -0.483 -2.923 -0.240; H -0.555 -4.164 1.011; H 2.016 -1.848 2.370; H 1.702 -3.507 1.821; H 1.835 -2.196 0.645"}}, {"species": "SeH2", "name": "selenium dihydride", "formula": "H2Se", "spin": "singlet", "starts_relaxed": {"by the learned potential": 8, "by DFT, until clearly higher": 3}, "in_PBE0-D3(BJ)": {"bonds_to_the_centre": [{"ligand": "H", "count": 2, "distances_Å": {"Se–H": 1.464}, "bond_order": 0.99, "relaxed_force_constant_N_per_m": 351, "ligand's_intrinsic_charge_e": 0.09}], "angles_degrees": {"H–Se–H": [91]}, "centre's_charge_e": {"intrinsic": -0.17, "Bader": 0.18}, "dipole_moment_D": 0.64, "highest_filled_level_eV": -7.11, "orbital_gap_eV": 6.62, "zero_point_energy_kJ_per_mol": 35.6, "entropy_at_298_K_J_per_mol_K": 219, "strongest_harmonic_infrared_bands_[cm⁻¹,km/mol]": [[1059, 2], [2441, 8], [2455, 7]], "atoms_Å": "Se 0.000 0.000 0.000; H -1.178 -0.353 -0.796; H -0.634 1.249 0.429"}}, {"species": "iPrN=CMe2", "name": "N-isopropyl-2-propanimine", "formula": "C6H13N", "smiles": "CC(C)=NC(C)C", "spin": "singlet"}], "run_times": ["search over shapes, conformers and spins, with the learned potential OrbMol-v2, 3 runs (3 to 23 atoms): 10 to 130 s each on 4 vCPUs (AMD EPYC, Intel Xeon).", "PBE0-D3(BJ) relaxations and vibrations, in the DFT code, 2 runs (20 to 23 atoms): 37 to 267 s each on 8 vCPUs (AMD EPYC).", "single points in four functionals, with PBE0's charges and bond orders, in the DFT code, 2 runs (20 to 23 atoms): 65 to 160 s each on 8 vCPUs (AMD EPYC).", "PBE0-D3(BJ) relaxations and vibrations, in the DFT code (3 atoms): 16 s on 4 vCPUs (AMD EPYC).", "single points in four functionals, with PBE0's charges and bond orders, in the DFT code (3 atoms): 9 s on 4 vCPUs (AMD EPYC).", "CCSD(T) in a triple-zeta basis, and MP2 in a quadruple-zeta one, in the DFT code (23 atoms): 476 s on 32 vCPUs (AMD EPYC).", "CCSD(T) in a triple-zeta basis, and MP2 in a quadruple-zeta one, in the DFT code (3 atoms): 4 s on 4 vCPUs (AMD EPYC).", "CCSD(T) in a triple-zeta basis, and MP2 in a quadruple-zeta one, in the DFT code (20 atoms): 142 s on 16 vCPUs (AMD EPYC).", "search for the saddle point, with the learned potential OrbMol-v2 (23 atoms): 500 s on 4 vCPUs (AMD EPYC).", "PBE0-D3(BJ) saddle search and vibrations, in the DFT code (23 atoms): 632 s on 8 vCPUs (AMD EPYC).", "ωB97M-V saddle search, relaxations and vibrations, in the DFT code (23 atoms): 1,387 s on 16 vCPUs (AMD EPYC)."]}